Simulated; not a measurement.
{"property": "the equilibrium shape of a monolayer island, and the repulsion between steps, from series of vicinal faces", "crystal": "RuAl, in the B2 structure", "terrace": "Al-ended (100)", "series": ["Steps on Al-ended RuAl(100), by the step's direction"], "method": "Plane-wave PAW DFT in VASP 6.6.1, in r²SCAN+rVV10, PBEsol, RPBE and LDA, with the datasets Al and Ru (made for PBE), a cutoff of 400 eV and 0.3 eV of first-order Methfessel–Paxton smearing, from which the energies are extrapolated to none. In rVV10, b is 11.95. PBEsol relaxed the atoms, keeping their symmetry, until no force passed 0.010 eV/Å, with rough real-space projectors and 16 to 40 k-points in the whole zone. Each method's energy is a single point on that structure, stretched to the method's own bulk lattice, on 80 to 190 k-points in PBEsol and as dense a mesh in the others. Each slab's energy includes a small correction for the truncation of its Ewald sum. The runs have no spin. There is no spin–orbit, zero-point or thermal term. No reconstruction was tried, though some real faces and edges have one. The slabs are about 18 Å thick.", "definitions": "A step's energy is that of a vicinal face, which is a regular staircase of steps one layer high, less that of its terraces, from flat slabs, for each length of step. Where an edge can end in several ways the lowest of those compared counts, with the chemical potentials midway between the pure elements' limits. Elastic and dipolar forces between steps add a strength over the squared width to the lone step's energy. The fit takes that form. Its ± adds in quadrature its standard error, from few points, and its change when the terraces' energy comes from the two flat slabs of the nearest thicknesses in place of a line through all. It leaves out other errors that the points share. These terraces are narrow, and electronic interactions, which can have either sign, may outweigh that term, so a strength isn't resolved if it's within about three errors of zero, or if the energies change little more with the width than in the numerical checks. The ratios and the shape use each step's widest terraces, and not the fit. The shape is Wulff's construction for a large island one layer high at 0 K, from these directions alone. At real temperatures kinks round its corners.", "known_errors": "This method missed our check against eight ratios of step energies from measured island shapes, which are at finite temperature. r²SCAN+rVV10's median error was 14% (PBEsol 12%, LDA 10%, RPBE 21%), against our mark of 5%, and 15% for guessing that all steps are alike. It was within 7% on Cu(111), Cu(100), Al(111) and Pb(111), and 22% high on Pt(111). Those figures are for Al's first slabs, which were 18 Å thick. At 24 Å, with a denser k-mesh and wider smearing, r²SCAN+rVV10's ratio for Al(111) goes from 3% low to 7% low, which puts the wrong step lowest. In PBEsol tests, steps' energies on Cu(111), Cu(100), Ru(0001), Mo(110) and Ir(111) stayed within ±1.5% in slabs 16 to 24 Å thick. Al's were up to 17% higher at 18 Å than at 24 Å with a denser k-mesh and wider smearing. From 24 to 36 Å, four of Al's then stayed within ±3%. One on Ir(110) varied by ±9% from 18 to 30 Å, one on Pb(100) by ±10% from 18 to 24 Å, and one on Pb(111) by ±13% from 18 to 36 Å. On wide terraces of Cu and Ag, a k-mesh 1.7 times as dense each way moved them by 1 to 3%. So a ratio within about 5% of one isn't resolved.", "steps": {"the step along [010]": {"vicinal_faces": ["(201)", "(301)", "(401)", "(501)"], "terraces'_widths_in_PBEsol_ang": [6.0, 8.9, 11.9, 14.9], "energies_meV_per_ang": {"r²SCAN+rVV10": [354.5, 351.5, 350.6, 348.4], "PBEsol": [326.7, 323.3, 321.6, 318.0], "RPBE": [295.4, 293.7, 293.0, 290.4], "LDA": [324.7, 319.5, 319.4, 315.6]}, "each_one's_largest_change_in_PBEsol_on_a_thinner_slab_or_a_coarser_k_mesh_meV_per_ang": [5.1, 6.6, 3.2, 7.1], "fitted_lone_step's_energy_meV_per_ang": {"r²SCAN+rVV10": "348.3 ± 2.8", "PBEsol": "318.3 ± 5.6", "RPBE": "290.9 ± 4.1", "LDA": "315.5 ± 5.7"}, "fitted_strength_of_repulsion_meV_ang": {"r²SCAN+rVV10": "228 ± 84", "PBEsol": "313 ± 158", "RPBE": "175 ± 121", "LDA": "329 ± 156"}, "sides_that_symmetry_makes_alike": 4, "share_of_the_island's_outline_percent": {"r²SCAN+rVV10": 48, "PBEsol": 45, "RPBE": 38, "LDA": 46}}, "the step along [011]": {"vicinal_faces": ["(2 -1 1)", "(3 -1 1)", "(5 -1 1)", "(6 -1 1)"], "terraces'_widths_in_PBEsol_ang": [4.2, 6.3, 10.5, 12.6], "energies_meV_per_ang": {"r²SCAN+rVV10": [357.9, 358.5, 346.8, 343.6], "PBEsol": [321.7, 322.6, 311.9, 307.6], "RPBE": [279.1, 280.1, 270.6, 267.4], "LDA": [323.8, 324.1, 312.6, 308.1]}, "each_one's_largest_change_in_PBEsol_on_a_thinner_slab_or_a_coarser_k_mesh_meV_per_ang": [3.7, 4.8, 0.6, 1.0], "fitted_lone_step's_energy_meV_per_ang": {"r²SCAN+rVV10": "345.2 ± 4.4", "PBEsol": "309.8 ± 5.3", "RPBE": "269.1 ± 4.3", "LDA": "310.3 ± 5.5"}, "fitted_strength_of_repulsion_meV_ang": {"r²SCAN+rVV10": "268 ± 138", "PBEsol": "252 ± 144", "RPBE": "220 ± 126", "LDA": "281 ± 149"}, "sides_that_symmetry_makes_alike": 4, "share_of_the_island's_outline_percent": {"r²SCAN+rVV10": 52, "PBEsol": 55, "RPBE": 62, "LDA": 54}}}, "lowest_step": {"r²SCAN+rVV10": "the step along [011]", "PBEsol": "the step along [011]", "RPBE": "the step along [011]", "LDA": "the step along [011]"}, "ratios_of_energies_to_that_of_the step along [011]": {"the step along [010]": {"r²SCAN+rVV10": 1.01, "PBEsol": 1.03, "RPBE": 1.09, "LDA": 1.02}}, "island's_greatest_width_divided_by_its_least": {"r²SCAN+rVV10": 1.09, "PBEsol": 1.1, "RPBE": 1.13, "LDA": 1.1}, "bulk_lattices_ang": {"r²SCAN+rVV10": {"a": 2.981}, "PBEsol": {"a": 2.978}, "RPBE": {"a": 3.02}, "LDA": {"a": 2.961}}, "run_times": ["r²SCAN+rVV10 fit of a bulk lattice, in VASP, 3 runs (1 to 2 atoms): 104 to 517 s each on 16 vCPUs (AMD EPYC).", "PBEsol fit of a bulk lattice, in VASP, 3 runs (1 to 2 atoms): 15 to 189 s each on 16 vCPUs (AMD EPYC).", "RPBE fit of a bulk lattice, in VASP, 3 runs (1 to 2 atoms): 18 to 158 s each on 16 vCPUs (AMD EPYC, Intel Xeon).", "LDA fit of a bulk lattice, in VASP, 3 runs (1 to 2 atoms): 18 to 156 s each on 16 vCPUs (AMD EPYC).", "PBEsol relaxation of a slab, in VASP, 22 runs (7 to 27 atoms): 110 to 698 s each on 16 vCPUs (AMD EPYC, Intel Xeon).", "r²SCAN+rVV10 single point of a slab, in VASP, 29 runs (7 to 27 atoms): 186 to 2,572 s each on 16 vCPUs (AMD EPYC, Intel Xeon).", "PBEsol single point of a slab, in VASP, 27 runs (7 to 27 atoms): 81 to 1,022 s each on 16 vCPUs (AMD EPYC, Intel Xeon).", "RPBE single point of a slab, in VASP, 12 runs (7 to 25 atoms): 91 to 692 s each on 16 vCPUs (AMD EPYC).", "LDA single point of a slab, in VASP, 12 runs (7 to 25 atoms): 93 to 705 s each on 16 vCPUs (AMD EPYC, Intel Xeon).", "PBEsol relaxation of a slab, in VASP, 25 runs (35 to 72 atoms): 222 to 1,785 s each on 32 vCPUs (AMD EPYC, Intel Xeon).", "r²SCAN+rVV10 single point of a slab, in VASP, 29 runs (35 to 72 atoms): 140 to 3,392 s each on 32 vCPUs (AMD EPYC, Intel Xeon).", "PBEsol single point of a slab, in VASP, 40 runs (35 to 72 atoms): 288 to 2,082 s each on 32 vCPUs (AMD EPYC, Intel Xeon).", "RPBE single point of a slab, in VASP, 15 runs (36 to 72 atoms): 411 to 2,495 s each on 32 vCPUs (AMD EPYC).", "LDA single point of a slab, in VASP, 15 runs (36 to 72 atoms): 425 to 2,015 s each on 32 vCPUs (AMD EPYC, Intel Xeon)."]}